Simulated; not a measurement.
{"formula": "C10H9Cl2NO3", "space_group": "P-1", "property": "refractive index and optical absorption", "method": {"name": "r²SCAN+rVV10 by independent particles, moved to HSE06's gap, without excitons, local fields, phonons or spin–orbit coupling", "program": "dft", "known_error": "In our tests on three crystals of molecules or rare-gas atoms the refractive index was 6 to 9% too high, partly because their relaxed cells are denser than the measured ones."}, "notes": ["Local fields, which are strong in a molecule or a molecular ion, would lower the index most along its bonds, and can halve the birefringence, though they hardly changed a carbonate's.", "The onsets rest on HSE06's gap, which is too narrow in such crystals, and leave out excitons, which lower a real edge and so take back much of that error, or reverse it. In our two tests, that gap lay 0.3 and 0.4 eV above the measured edge of absorption.", "Coordinates of k are in the reciprocal axes of the conventional cell.", "The remaining notes are on the crystal's structure and ground state.", "In a crystal of molecules, the gap in r²SCAN+rVV10 was typically 35 to 45% narrower than by G₀W₀ in our tests."], "caution": "The crystal's structure or ground state is in some doubt; see the notes after the results.", "structure": {"cell": {"a": 7.078, "b": 7.722, "c": 10.607, "alpha": 83.82, "beta": 87.36, "gamma": 65.72}, "sites": [["C", "2i", 0.0609, 0.2374, 0.1256], ["C", "2i", 0.1003, 0.2532, 0.2593], ["C", "2i", 0.1056, 0.649, 0.9421], ["C", "2i", 0.2119, 0.1817, 0.5144], ["C", "2i", 0.2251, 0.0349, 0.4435], ["C", "2i", 0.2627, 0.1451, 0.6419], ["C", "2i", 0.2872, 0.8511, 0.5081], ["C", "2i", 0.3274, 0.9619, 0.7057], ["C", "2i", 0.3372, 0.816, 0.6366], ["C", "2i", 0.3819, 0.9262, 0.8437], ["H", "2i", 0.0397, 0.6551, 0.6928], ["H", "2i", 0.1789, 0.1217, 0.0798], ["H", "2i", 0.1661, 0.3253, 0.4698], ["H", "2i", 0.2192, 0.3091, 0.2646], ["H", "2i", 0.2554, 0.2624, 0.6925], ["H", "2i", 0.2418, 0.9607, 0.9019], ["H", "2i", 0.458, 0.016, 0.8678], ["H", "2i", 0.3901, 0.6703, 0.6796], ["H", "2i", 0.517, 0.223, 0.1295], ["O", "2i", 0.1769, 0.0613, 0.3199], ["O", "2i", 0.2743, 0.5595, 0.5085], ["O", "2i", 0.34, 0.6891, 0.3302], ["N", "2i", 0.3013, 0.6906, 0.4441], ["Cl", "2i", 0.1379, 0.6819, 0.0963], ["Cl", "2i", 0.3093, 0.4594, 0.8848]], "relaxed_in": "r²SCAN+rVV10", "starting_structure": "a measured one from the Crystallography Open Database"}, "values": {"refractive_index_at_long_wavelengths": 1.8, "electronic_permittivity": 3.23, "refractive_index_at_589_nm": 1.86, "refractive_index_at_589_nm_by_polarisation": {"at 15° from a": 1.62, "at 26° from b": 1.95, "at 16° from c": 1.99}, "birefringence_at_long_wavelengths": 0.325, "birefringence_at_589_nm": 0.371, "abbe_number": 14, "onset_of_direct_absorption_at_1_per_μm_eV": 3.14, "onset_above_band_gap_eV": 0.04, "onset_of_direct_absorption_at_10_per_μm_eV": 3.3, "direct_absorption_at_589_nm_per_μm": 0, "efficiency_of_an_ideal_solar_cell_0.5_μm_thick_by_direct_absorption_percent": 3.0}, "ground_state": {"method": "r²SCAN+rVV10", "program": "dft", "energy_above_hull_meV_per_atom": 439, "magnetic_order": "none"}, "notes_on_the_results": {"notes": ["Every transition is moved up by 0.81 eV, which makes the least direct gap 3.11 eV, as in HSE06. That is also its band gap, to within 0.02 eV.", "The transition across r²SCAN+rVV10's least direct gap, at the zone-boundary point k = (0.5, 0.5, 0.5), is forbidden or nearly so: its Kane energy 2|p|²/m is under 0.01 eV. The first transition at that point whose mean Kane energy is 1 eV or more lies 2.43 eV higher.", "Some polarisation reaches 1 per μm at 3.12 eV, and each has done so by 4.23 eV. But they don't all reach it at once until 4.73 eV.", "Up to 10 eV, the mean ε₂, smoothed by 0.1 eV, has 5 peaks, of which the lowest in energy and the most prominent are 1.4 at 3.4 eV, 1.5 at 4.2 eV, 5.7 at 5.7 eV and 1.7 at 6.5 eV.", "Sunlight (AM1.5G) offers 1.4 mA/cm² above the band gap of 3.10 eV, of which a film 500 nm thick on a mirror, with no reflection at its front, absorbs 1.2. With only the radiative loss of a perfect absorber with that gap, a film's efficiency would be 3.0%.", "The remaining notes are on the crystal's structure and ground state.", "Its volume ends 9% smaller and its cell's a ends 6% shorter than in the measured structure from which it began. The calculation leaves out thermal and zero-point expansion."]}, "run_times": {"this_property": ["HSE06 single point with band energies (50 atoms, 18 k-points, bands at 6 k-points): 36 s on 32 vCPUs (Intel Xeon).", "r²SCAN+rVV10 single point with independent-particle optics (50 atoms, 40 k-points, 211 bands, k·p interpolation between the k-points): 40 s on 16 vCPUs (Intel Xeon).", "r²SCAN+rVV10 single point with independent-particle optics (50 atoms, 40 k-points, 1 k-point for the optics, 66 empty bands): 28 s on 16 vCPUs (Intel Xeon).", "Together these used 37 vCPU-minutes."]}}